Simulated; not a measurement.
{"formula": "La3Sc2Ga4", "space_group": "C2/m", "property": "relaxed structure and formation energy", "method": {"name": "r²SCAN", "program": "dft", "known_error": "On alloys and other crystals with few anions or none in our tests, it missed measured formation enthalpies by 0.05 eV per atom and volumes by 1.5% on average. Its competing phases and elements may have used any of our builds. Put on one zero, their energies agreed within 0.13 meV per atom in nine of ten, but about one magnetic run in fifty ended in another state."}, "notes": ["A learned potential took the relaxation's first steps, and DFT finished it. No distortion of lower symmetry was looked for, except any that an order of spins or orbitals brings, so the crystal may be unstable against one.", "The hull is built from a list of measured and predicted phases of these elements, in the same method. Most of those were relaxed by a learned potential and then loosely by DFT, which in a few left the potential's cell as it was.", "In our tests the cohesive energies of 22 transition metals missed by 0.4 eV per atom on average, and a compound carries its elements' errors in proportion.", "The states at the Fermi level are averaged over about 0.1 eV.", "A label such as La1 counts that element's sites, in the structure's order.", "The formation energy is relative to double hcp La, hcp Sc (ferromagnetic in r²SCAN, unlike the real metal; the moments lower that metal by about 40 meV per Sc atom) and α-Ga.", "Our list of phases has no other structure of this formula, so none was compared."], "structure": {"cell": {"a": 12.052, "b": 4.493, "c": 9.113, "beta": 108.04}, "sites": [["La", "2a", 0, 0, 0], ["La", "4i", 0.3864, 0, 0.303], ["Sc", "4i", 0.3103, 0, 0.6475], ["Ga", "4i", 0.0821, 0, 0.4152], ["Ga", "4i", 0.2715, 0, 0.9356]], "relaxed_in": "r²SCAN", "before_relaxation": {"source": "a calculated one from the Alexandria database", "space_group": "C2/m", "cell": {"a": 11.984, "b": 4.521, "c": 9.131, "beta": 108.3}, "sites": [["La", "2a", 0, 0, 0], ["La", "4i", 0.3843, 0, 0.3025], ["Sc", "4i", 0.3115, 0, 0.6473], ["Ga", "4i", 0.0801, 0, 0.4144], ["Ga", "4i", 0.2728, 0, 0.9352]]}}, "values": {"formation_energy_eV_per_atom": -0.576, "energy_above_hull_meV_per_atom": 77, "cohesive_energy_eV_per_atom": 4.04, "band_gap_eV": 0.0, "states_at_fermi_level_per_eV_per_atom": 0.69, "unenhanced_sommerfeld_coefficient_mJ_per_K2_per_mol_of_atoms": 1.62, "density_g_per_cm3": 5.56, "volume_Å3_per_atom": 26.07, "magnetic_order": "none", "dimensions_of_bonding": 3, "is_polar": false, "nearest_neighbours_Å": {"Ga–Ga": 2.66, "Sc–Ga": 2.74, "La–Ga": 3.19}, "neighbours": {"La1": "8 Ga (4 at 3.46, 2 at 3.50 and 2 at 3.60 Å), 4 Sc at 4.01 Å and 4 La at 4.11 Å", "La2": "7 Ga at 3.19 to 3.34 Å, 4 Sc (2 at 3.40, 1 at 3.53 and 1 at 3.54 Å) and 3 La (1 at 3.78 and 2 at 4.11 Å) [1 more Ga at 4.10 Å]", "Sc": "4 Ga (2 at 2.74, 1 at 2.81 and 1 at 2.90 Å), 6 La (4 at 3.40 to 3.54 and 2 at 4.01 Å) and 2 Sc at 3.46 Å", "Ga1": "3 Sc (2 at 2.74 and 1 at 2.90 Å), 1 Ga at 2.86 Å and 5 La (2 at 3.19, 2 at 3.34 and 1 at 3.60 Å)", "Ga2": "2 Ga at 2.66 Å, 1 Sc at 2.81 Å and 6 La at 3.20 to 3.50 Å"}, "lowest_mixture_of_other_formulas": [{"formula": "LaGa", "space_group": "Cmcm", "share_of_atoms": 0.556, "formation_energy_eV_per_atom": -0.69, "structure_is_from": "the Materials Project"}, {"formula": "Sc3Ga2", "space_group": "I4/mcm", "share_of_atoms": 0.278, "formation_energy_eV_per_atom": -0.643, "structure_is_from": "the Materials Project"}, {"formula": "LaScGa", "space_group": "Pnma", "share_of_atoms": 0.167, "formation_energy_eV_per_atom": -0.542, "structure_is_by_analogy": true}], "energy_above_that_mixture_meV_per_atom": 77}, "notes_on_the_results": {"notes": ["No lower state came from starting with parallel or opposed spins."]}, "run_times": {"relaxation_and_ground_state": ["The learned potential PET-MAD, first guess at the structure, which DFT may not use (9 atoms): 21 s on 4 vCPUs (Intel Xeon).", "r²SCAN single point, 4 runs (9 atoms): from 14 s (144 k-points, light settings) to 17 s (180 k-points, light settings) on 4 vCPUs, summing to 64 s.", "r²SCAN single point, 10 runs: from 9 s (9 atoms, 144 k-points, spin-polarised, light settings) to 1.9 min (18 atoms, 72 k-points, spin-polarised, light settings) on 16 vCPUs, summing to 5.7 min.", "r²SCAN relaxation (9 atoms, 192 k-points, 9 steps): 17 s on 16 vCPUs (AMD EPYC).", "r²SCAN single point with band energies (9 atoms, 240 k-points, bands at 282 k-points): 42 s on 16 vCPUs (Intel Xeon).", "Together these used 1.9 vCPU-hours."]}}